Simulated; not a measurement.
{"formula": "Rb8I5Br3", "space_group": "R-3m", "property": "orbital make-up of the electronic states", "method": {"name": "r²SCAN+rVV10, with Löwdin's projections of the states", "program": "our DFT code", "known_error": "In our tests on 61 crystals, our DFT code and VASP agreed within 0.05 eV on a centre and 1 point on a share nine times in ten, but another choice of orbitals often changes a share by 10 to 60% of itself, and typically moves a centre by 0.1 eV, or by 0.3 for an early metal's d and 0.7 for a metal's p."}, "notes": ["Our DFT code projects the states on free atoms' orbitals, made orthogonal by Löwdin's method, and our own script averages over energy, so counts and shares are approximate.", "A shell's centre is the mean energy of the middle 80% of its filled states, over all its element's atoms, and its marks are the means around their 10% and 90% points. Its count includes its share of the bonds, so a formally empty shell has one too.", "Energies are from the valence-band top, and states are counted down to −17 eV. A shell may have gaps between its marks, so its centre is a mean and needn't be a level. Weight in a distant band can pull a mark far out, and the centre too.", "The shares of the highest filled and the lowest empty state are means over any states that are degenerate with them. Those within 0.3 eV can differ, since a flatter band nearby can outweigh that state.", "These states are calculated without spin–orbit coupling, which would split Br 4p, I 5p and Rb 4p.", "The remaining notes are on the crystal's structure and ground state.", "The gap of a halide in r²SCAN+rVV10 is typically 25 to 35% too narrow, by our tests.", "With spin–orbit coupling a gap in r²SCAN+rVV10 is usually too narrow, so it needn't be nearer the real one than the gap without."], "caution": "Some of these results are doubtful; see the notes after them.", "structure": {"cell": {"a": 10.084, "c": 24.738}, "sites": [["Rb", "6c", 0, 0, 0.2557], ["Rb", "18h", 0.1626, 0.8374, 0.5874], ["I", "3a", 0, 0, 0], ["I", "3b", 0, 0, 0.5], ["I", "9d", 0.5, 0, 0.5], ["Br", "9e", 0.5, 0, 0]], "relaxed_in": "r²SCAN+rVV10", "starting_structure": "a calculated one from the Alexandria database"}, "values": {"filled_shells": {"Rb 4p": {"electrons_per_atom": 6.0, "centre_eV": -9.36, "lower_mark_eV": -9.4, "upper_mark_eV": -9.2}, "I 5p": {"electrons_per_atom": 5.7, "centre_eV": -0.44, "lower_mark_eV": -0.9, "upper_mark_eV": -0.1}, "Br 4p": {"electrons_per_atom": 5.8, "centre_eV": -0.97, "lower_mark_eV": -1.2, "upper_mark_eV": -0.7}}, "shares_within_0.3_eV_of_the_valence_band_top_percent": {"I 5p": 96, "Br 4p": 2, "the rest": 2}, "shares_within_0.3_eV_of_the_conduction_band_bottom_percent": {"I 5p": 2, "Br 4p": 1, "the rest": 98}, "shares_of_the_highest_filled_state_percent": {"I 5p": 96, "Br 4p": 3, "the rest": 1}, "shares_of_the_lowest_empty_state_percent": {"the rest": 100}}, "ground_state": {"method": "r²SCAN+rVV10", "program": "our DFT code", "energy_above_hull_meV_per_atom": 8, "magnetic_order": "none"}, "notes_on_the_results": {"notes": ["The highest energy at which Rb 4p holds most of the states is −9.05 eV, and the next band begins 7.70 eV above that.", "The rest of the states lies in shells that aren't named, such as most elements' outer s, or in no orbital, as between the atoms. At the conduction-band bottom it is so large that the named shells are a poor description. Most metals' empty p shells aren't projected on, so their neighbours' counts and shares take in part of that weight."]}, "run_times": {"this_property": ["Our DFT code, r²SCAN+rVV10 single point with density of states (16 atoms, 3×3×3 k-mesh, 7×7×7 k-mesh for the density of states): 47 s on 16 vCPUs (Intel Xeon)."]}}